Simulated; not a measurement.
{"formula": "Sc6CoIr5", "space_group": "Cmmm", "property": "plasma frequency and Fermi velocity", "method": {"name": "r²SCAN", "program": "The DFT code and BoltzTraP2 26.3.1", "known_error": "In our tests on 28 metals, its plasma frequencies missed the measured ones by 13% in the median and were mostly too high, most of all in the magnets Fe and FeSn, at 1.7 and 2.6 times the measured."}, "notes": ["BoltzTraP2 interpolated the bands from 1222 irreducible k-points. The sums over the Fermi surface are at 300 K, without spin–orbit coupling. The plasma frequency is Drude's, unscreened. All electrons are taken to have one mean free path λ, which isn't calculated. Correlations that make electrons heavier are left out.", "These are the figures of the magnetic order that is given, and can change much with that order.", "The remaining notes are on the crystal's structure and ground state.", "r²SCAN can give a metal moments that are too large, or that the real one lacks, and can choose the wrong order."], "structure": {"cell": {"a": 4.533, "b": 13.598, "c": 6.398}, "sites": [["Sc", "4k", 0, 0, 0.2464], ["Sc", "8n", 0, 0.3346, 0.2478], ["Co", "2b", 0.5, 0, 0], ["Ir", "2c", 0.5, 0, 0.5], ["Ir", "4i", 0, 0.1659, 0], ["Ir", "4j", 0, 0.167, 0.5]], "relaxed_in": "r²SCAN", "starting_structure": "a calculated one from the Alexandria database"}, "values": {"plasma_frequency_eV": 3.44, "rms_fermi_velocity_1e5_m_per_s": 6.22, "resistivity_times_mean_free_path_1e-16_ohm_m2": 27.8, "lowest_plasma_frequency_eV": 3.39, "highest_plasma_frequency_eV": 3.52, "resistivity_times_mean_free_path_along_best_axis_1e-16_ohm_m2": 26.9, "resistivity_times_mean_free_path_along_worst_axis_1e-16_ohm_m2": 28.9, "spin_polarisation_of_current_percent": 2}, "ground_state": {"method": "r²SCAN", "program": "dft", "energy_above_hull_meV_per_atom": 0, "magnetic_order": "ferromagnetic"}, "notes_on_the_results": {"notes": ["The plasma frequency is 3.52 eV along a, 3.42 along c and 3.39 along b, with a root mean square of 3.44.", "The resistivity times λ is 26.9 × 10⁻¹⁶ Ω m² along a, 27.6 along c and 28.9 along b, with a harmonic mean of 27.8.", "The mean plasma frequency is 2.46 eV for the majority spin and 2.41 eV for the minority spin, which add in squares. In these sums the two spins have 0.13 and 0.06 states per eV and atom, with root-mean-square velocities of 5.43 and 7.59 × 10⁵ m/s. With one relaxation time, the current's spin polarisation is 2%, in favour of the majority spin."]}, "run_times": {"this_property": ["r²SCAN single point with band energies, 9 runs (12 atoms, 432 k-points, spin-polarised): from 27 s (bands at 80 k-points) to 57 s (bands at 408 k-points) on 16 vCPUs (AMD EPYC), summing to 6.8 min.", "BoltzTraP2, band interpolation and Boltzmann transport, 4 runs (12 atoms, 13 bands): from 9 s (80 irreducible k-points) to 16 s (1,222 irreducible k-points) on 4 vCPUs (AMD EPYC), summing to 46 s.", "Together these used 1.9 vCPU-hours."]}}